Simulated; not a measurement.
{"formula": "CaLaB5O10", "space_group": "P2_1/c", "property": "relaxed structure and formation energy", "method": {"name": "r²SCAN", "program": "dft", "known_error": "On oxides and halides in our tests, it missed measured formation enthalpies by 0.07 eV per atom and volumes by 1% on average. Its competing phases and elements may have used any of our builds. Put on one zero, their energies agreed within 0.13 meV per atom in nine of ten, but about one magnetic run in fifty ended in another state."}, "notes": ["A learned potential took the relaxation's first steps, and DFT finished it. No distortion of lower symmetry was looked for, except any that an order of spins or orbitals brings, so the crystal may be unstable against one.", "The hull is built from a list of measured and predicted phases of these elements, in the same method. Most of those were relaxed by a learned potential and then loosely by DFT, which in a few left the potential's cell as it was.", "A label such as B1 counts that element's sites, in the structure's order.", "Our list of phases has no other structure of this formula, so none was compared.", "The gap in r²SCAN is typically 20 to 30% too narrow, by our tests."], "values": {"formation_energy_eV_per_atom": -2.972, "energy_above_hull_meV_per_atom": 0, "cohesive_energy_eV_per_atom": 6.82, "band_gap_eV": 5.22, "gap_is_direct": true, "least_direct_gap_eV": 5.22, "density_g_per_cm3": 3.86, "volume_Å3_per_atom": 9.95, "magnetic_order": "none", "dimensions_of_bonding": 3, "is_polar": false, "nearest_neighbours_Å": {"B–O": 1.36, "Ca–O": 2.24, "La–O": 2.48}, "neighbours": {"Ca": "7 O (6 at 2.24 to 2.44 and 1 at 2.75 Å)", "La": "10 O (9 at 2.48 to 2.77 and 1 at 3.14 Å) [1 more O at 3.33 Å]", "B1 and B4": "3 O at 1.36 to 1.38 Å", "B2, B3 and B5": "4 O at 1.44 to 1.51 Å", "O1 and O5": "2 B at 1.36 to 1.46 Å (123 to 128° apart) and 1 Ca at 2.24 to 2.26 Å", "O2": "1 B at 1.36 Å, 2 Ca at 2.29 and 2.34 Å and 1 La at 2.49 Å", "O3, O4 and O10": "2 B at 1.37 to 1.51 Å (120 to 122° apart) and 1 La at 2.56 to 2.75 Å", "O6": "2 B at 1.47 and 1.48 Å (126° apart), 1 Ca at 2.38 Å and 1 La at 3.14 Å", "O7": "2 B at 1.49 and 1.51 Å (123° apart), 1 Ca at 2.44 Å and 1 La at 2.48 Å", "O8": "1 B at 1.36 Å, 2 La at 2.51 Å and 1 Ca at 2.75 Å", "O9": "2 B at 1.48 and 1.50 Å (123° apart) and 2 La at 2.72 and 2.77 Å"}, "shortest_distances_of_other_pairs_Å": {"Ca–B": 2.86, "La–B": 2.88, "Ca–Ca": 3.36, "Ca–La": 3.76}, "lowest_mixture_of_other_formulas": [{"formula": "CaLa2B10O19", "space_group": "C2", "share_of_atoms": 0.627, "formation_energy_eV_per_atom": -2.931, "structure_is_from": "the Materials Project"}, {"formula": "CaB2O4", "space_group": "Pccn", "share_of_atoms": 0.275, "formation_energy_eV_per_atom": -2.935, "structure_is_from": "the Materials Project"}, {"formula": "LaBO3", "space_group": "Pnma", "share_of_atoms": 0.098, "formation_energy_eV_per_atom": -3.343, "structure_is_from": "the Materials Project"}], "energy_above_that_mixture_meV_per_atom": 0}, "structure": {"cell": {"a": 8.818, "b": 7.974, "c": 13.027, "beta": 132.37}, "sites": [["Ca", "4e", 0.007, 0.0891, 0.1201], ["La", "4e", 0.4653, 0.6807, 0.7689], ["B", "4e", 0.0309, 0.6717, 0.094], ["B", "4e", 0.1608, 0.0826, 0.7403], ["B", "4e", 0.2246, 0.5279, 0.9431], ["B", "4e", 0.3518, 0.1031, 0.9965], ["B", "4e", 0.4133, 0.169, 0.3986], ["O", "4e", 0.0513, 0.6409, 0.8619], ["O", "4e", 0.0835, 0.6727, 0.5836], ["O", "4e", 0.1689, 0.1219, 0.483], ["O", "4e", 0.1925, 0.5661, 0.19], ["O", "4e", 0.2093, 0.0337, 0.8679], ["O", "4e", 0.2747, 0.0306, 0.3615], ["O", "4e", 0.2991, 0.221, 0.771], ["O", "4e", 0.365, 0.0497, 0.1015], ["O", "4e", 0.4081, 0.6053, 0.0781], ["O", "4e", 0.475, 0.2323, 0.0174]], "relaxed_in": "r²SCAN", "before_relaxation": {"source": "a guess, made by putting other elements into another crystal's structure, and relaxing or resizing it with learned potentials", "space_group": "P2_1/c", "cell": {"a": 8.804, "b": 7.99, "c": 13.03, "beta": 132.06}, "sites": [["Ca", "4e", 0.0152, 0.0898, 0.1216], ["La", "4e", 0.466, 0.6769, 0.7693], ["B", "4e", 0.0319, 0.6691, 0.0958], ["B", "4e", 0.1608, 0.0827, 0.7435], ["B", "4e", 0.2241, 0.5309, 0.9421], ["B", "4e", 0.3479, 0.1045, 0.9979], ["B", "4e", 0.415, 0.1701, 0.4006], ["O", "4e", 0.0499, 0.6423, 0.8582], ["O", "4e", 0.084, 0.676, 0.5844], ["O", "4e", 0.1673, 0.1172, 0.4826], ["O", "4e", 0.1929, 0.5652, 0.1934], ["O", "4e", 0.2079, 0.0337, 0.8707], ["O", "4e", 0.2784, 0.0297, 0.3629], ["O", "4e", 0.3008, 0.2193, 0.7743], ["O", "4e", 0.3598, 0.0544, 0.103], ["O", "4e", 0.4049, 0.6101, 0.0756], ["O", "4e", 0.4721, 0.2326, 0.0184]]}}, "notes_on_the_results": {"notes": ["Through its 7 O, Ca shares edges with 1 Ca, 2 La and 3 B, and corners with 2 La and 5 B. Through its 10 O, La shares edges with 2 Ca, 2 La and 5 B, and corners with 2 Ca and 7 B. Through its 3 to 4 O, each B shares edges with 0 to 1 Ca and 0 to 2 La, and corners with 0 to 2 Ca, 1 to 2 La and 2 to 4 B (B–O–B 120 to 128°).", "The formation energy is relative to fcc Ca, double hcp La, α-rhombohedral B and O₂ molecules.", "The relaxed crystal is itself among the listed phases, one built by analogy with a form of LaCdB₅O₁₀.", "No moments survive from a start with parallel spins.", "The band gap is direct, at the zone-boundary point k = (0.5, 0, 0). The conduction bands are as low at the zone-boundary point k = (0.5, 0, −0.5), to within 0.01 eV. Here k is in the reciprocal axes of the conventional cell."]}, "run_times": {"relaxation_and_ground_state": ["The learned potential PET-MAD, first guess at the structure, which DFT may not use (68 atoms): 29 s on 4 vCPUs (AMD EPYC).", "r²SCAN single point, 2 runs (68 atoms): 19 s (3×3×3 k-mesh, spin-polarised) and 27 s (75 k-points) on 16 vCPUs (AMD EPYC).", "r²SCAN relaxation (68 atoms, 3×3×3 k-mesh, 6 steps): 26 s on 16 vCPUs (AMD EPYC).", "r²SCAN single point with band energies, 2 runs (68 atoms, 3×3×3 k-mesh): 32 s (bands at 49 k-points) and 40 s (bands at 69 k-points) on 16 vCPUs (AMD EPYC).", "Together these used 40 vCPU-minutes."]}}